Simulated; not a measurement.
{"formula": "Cs3BAs2", "space_group": "C2/c", "property": "large polarons", "method": {"name": "r²SCAN+rVV10, by Fröhlich's model and Feynman's solution of it, from the band masses, the Born charges and the vibrations at Γ, with the response to a field in r²SCAN", "program": "dft", "known_error": "In our tests on six simple semiconductors and halides, the electrons' coupling lay within 20% of the value that follows from measurements in five (listed by Devreese, arXiv:cond-mat/0004497) and was half of it in CuCl (whose measured phonon we took from memory), and holes, edges of d or f bands and compounds of Pb, Bi or Po weren't tested."}, "notes": ["Spin–orbit coupling is left out. Where an edge is made of the levels of As, other than s levels, it can change that carrier's mass severalfold, and the other values change with the mass.", "Masses are in electron masses, at the polar phonons' energy from each band edge, and α is the Fröhlich coupling. The model leaves out short-range forces, which can trap a carrier whatever its α.", "Here k is in the reciprocal vectors of the cell that is given.", "The remaining notes are on the crystal's structure and ground state.", "The gap in r²SCAN+rVV10 is typically 20 to 30% too narrow, by our tests."], "structure": {"cell": {"a": 9.971, "b": 9.782, "c": 10.051, "beta": 110.31}, "sites": [["Cs", "4e", 0, 0.1546, 0.25], ["Cs", "8f", 0.2035, 0.4476, 0.9826], ["B", "4e", 0, 0.787, 0.25], ["As", "8f", 0.122, 0.2152, 0.645]], "relaxed_in": "r²SCAN+rVV10", "starting_structure": "a calculated one from the Materials Project"}, "values": {"electron_frohlich_coupling": null, "electron_polaron_binding_meV": null, "electron_polaron_mass_m_e": null, "hole_frohlich_coupling": null, "hole_polaron_binding_meV": null, "hole_polaron_mass_m_e": null, "mean_longitudinal_polar_phonon_meV": 14}, "ground_state": {"method": "r²SCAN+rVV10", "program": "dft", "energy_above_hull_meV_per_atom": 0, "magnetic_order": "none"}, "notes_on_the_results": {"notes": ["ε∞ is 4.47 and ε₀ is 8.30, and 1/ε∞ − 1/ε₀, as a mean over directions, is 0.105. The longitudinal polar modes that screen most lie between 9 and 14 meV.", "Electrons, at a point near k = (0.65, 0, −0.37): the conductivity mass is 0.61, and α uses ⟨√m⟩² = 0.65. Summed over the polar modes, α is 2.76, and with a mean phonon of 14 meV the length √(ħ/2mω) is 20.2 Å. The polaron is bound by 41.0 meV, and its mass is 1.1. By direction and band, the masses run from about 0.40 to 1.3 or more, so one mass stands for them only roughly. None of these numbers for the electrons counts as a value, since in r²SCAN+rVV10 another valley at Γ, or a flat stretch of the band, lies within 0.05 eV of their edge, and the model leaves that out.", "Holes, at a point near k = (0.53, 0.03, −0.55): the conductivity mass is 1.6, and α uses ⟨√m⟩² = 1.6. Summed over the polar modes, α is 4.28, and with a mean phonon of 14 meV the length √(ħ/2mω) is 12.9 Å. The polaron is bound by 65.1 meV, and its mass is 4.7. None of these numbers for the holes counts as a value, since in r²SCAN+rVV10 another valley at a point near k = (0, 0.57, 0), or a flat stretch of the band, lies within 0.05 eV of their edge, and the model leaves that out."]}, "run_times": {"this_property": ["r²SCAN+rVV10 finite-difference Γ-point phonons with their ground state (12 atoms, 36 k-points): 84 s on 16 vCPUs (AMD EPYC).", "r²SCAN DFPT permittivity and Born charges with their ground state (12 atoms, 36 k-points, further k-points of its own for the field's response): 29 s on 16 vCPUs (AMD EPYC).", "r²SCAN+rVV10 single point with band energies, 2 runs (12 atoms, 24 k-points): 21 s (bands at 197 k-points) and 35 s (bands at 393 k-points) on 16 vCPUs (AMD EPYC).", "r²SCAN+rVV10 single point with band energies, 6 runs (12 atoms, 24 k-points): from 9 s (bands at 1 k-point) to 13 s (bands at 9 k-points) on 4 vCPUs (AMD EPYC), summing to 69 s.", "Together these used 50 vCPU-minutes."]}}